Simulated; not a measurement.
{"formula": "ScTi2Ir3", "space_group": "P4/mmm", "property": "Bader charges", "method": {"name": "r²SCAN, with Bader's analysis of the density", "program": "our DFT code", "known_error": "In our tests on over 100 crystals, our DFT code's and VASP's mean charges of an element differed by 0.01 e in the median, and by about 0.3 e at most, in perchlorates, where our DFT code's match a calculation with all the electrons."}, "notes": ["Sites are numbered by element in the order of the structure's list, and are given only where an element's atoms differ by 0.05 e or more.", "A Bader charge is not an oxidation state: in a salt it's usually smaller, and in an alloy it also counts how the atoms share the space.", "Our own script averages the atoms' charges, and gives any maximum of the density on a bond between two like atoms of a non-metal or metalloid to those atoms.", "Electrons between the atoms, as in an electride, count as an atom's unless the density has a maximum there.", "The values leave out spin–orbit coupling."], "structure": {"cell": {"a": 2.996, "c": 10.372}, "sites": [["Sc", "1a", 0, 0, 0], ["Ti", "2g", 0, 0, 0.3371], ["Ir", "1d", 0.5, 0.5, 0.5], ["Ir", "2h", 0.5, 0.5, 0.1879]], "relaxed_in": "r²SCAN", "starting_structure": "a calculated one from the Alexandria database"}, "values": {"mean_charges_e": {"Sc": 1.6, "Ti": 1.58, "Ir": -1.59}, "charges_of_unlike_sites_e": {"Ir1": -1.53, "Ir2": -1.61}, "mean_basin_volumes_Å3": {"Sc": 10.1, "Ti": 8.7, "Ir": 21.9}}, "ground_state": {"method": "r²SCAN", "program": "our DFT code", "energy_above_hull_meV_per_atom": 19, "magnetic_order": "none"}, "run_times": {"this_property": ["Our DFT code, r²SCAN single point with Bader charges (6 atoms, 972 k-points): 18 s on 4 vCPUs (AMD EPYC)."]}}